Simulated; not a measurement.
{"formula": "Tl2SnIBrCl2", "space_group": "I4mm", "property": "one free layer's structure and bands, and the energy to peel it off the crystal", "method": {"name": "r²SCAN+rVV10", "program": "dft", "known_error": "In our tests its exfoliation energies lay within the wide scatter of measurements for three crystals and 35% under the one measurement for a fourth, and of gapless layers only graphene has been compared, whose work function it put 0.3 eV too low."}, "notes": ["Energies are for each Å² that the layer has in the crystal.", "The layer is polar, so its work functions are for its lower face and then its upper one, by the heights in its structure.", "The layer's values leave out spin–orbit coupling.", "The layer was relaxed with about 14 Å of vacuum between its images, keeping its symmetry, and wasn't tested for distortions or unstable vibrations. Its cell is converged to about 0.3% by its stress, with any steps made between relaxations in fixed cells.", "The space group and the ground state are the bulk crystal's, as are the sizes of the errors in the later notes, though their warnings about the method hold for the layer too.", "The remaining notes are on the crystal's structure and ground state.", "Without spin–orbit coupling, the gap in r²SCAN+rVV10 of a halide of Tl or Pb is typically about 10% too narrow.", "With spin–orbit coupling a gap in r²SCAN+rVV10 is usually too narrow, so it needn't be nearer the real one than the gap without."], "caution": "Some of these results are doubtful; see the notes after them.", "values": {"exfoliation_energy_meV_per_Å2": null, "exfoliation_energy_without_relaxing_the_layer_meV_per_Å2": 166.5, "layer_band_gap_eV": null, "layer_spacing_in_the_crystal_Å": 8.53, "shortest_contact_between_layers_Å": 3.41}, "structure": {"free_layer": {"layer_group_in_its_standard_setting": "p4mm", "cell": {"a": 5.325, "b": 5.325, "gamma": 90.0}, "columns": ["element", "x", "y", "height_Å"], "atoms": [["Tl", 0.0, 0.0, -5.863], ["Tl", 0.0, 0.0, 5.863], ["Sn", 0.0, 0.0, -0.239], ["I", 0.0, 0.0, 3.063], ["Br", 0.0, 0.0, -3.225], ["Cl", 0.0, 0.5, -0.242], ["Cl", 0.5, 0.0, -0.242]], "relaxed_in": "r²SCAN+rVV10"}, "bulk_crystal": {"cell": {"a": 5.416, "c": 17.062}, "sites": [["Tl", "2a", 0, 0, 0], ["Tl", "2a", 0, 0, 0.2687], ["Sn", "2a", 0, 0, 0.62], ["I", "2a", 0, 0, 0.806], ["Br", "2a", 0, 0, 0.4509], ["Cl", "4b", 0, 0.5, 0.1214]], "relaxed_in": "r²SCAN+rVV10", "starting_structure": "a calculated one from the Open Quantum Materials Database"}}, "ground_state": {"method": "r²SCAN+rVV10", "program": "dft", "energy_above_hull_meV_per_atom": 69, "magnetic_order": "none"}, "notes_on_the_results": {"notes": ["As the free layer relaxes it breaks or forms bonds (I–Tl goes from 3.31 to 2.80 Å), so it's no longer the crystal's layer. So the relaxed layer's figures are unreliable, and none is given as a value. Its structure is given as its runs left it.", "The shortest contact between the crystal's layers is Tl–Cl, which may be partly a chemical bond, unlike those in the van der Waals crystals of our tests.", "The longer bonds between the layers would make the crystal count as three-dimensional if all were about 0.1 Å shorter, so calling it layered says little about how firmly the layers hold."]}, "run_times": {"this_property": ["r²SCAN+rVV10 single point, 4 runs (7 atoms): from 15 s to 27 s (both of those: 100 k-points) on 4 vCPUs, summing to 75 s.", "r²SCAN+rVV10 relaxation in a fixed cell, 3 runs (7 atoms, 25 k-points, cell with vacuum): from 31 s to 39 s (both of those: 5 steps) on 4 vCPUs (Intel Xeon), summing to 1.8 min.", "r²SCAN+rVV10 single point with band energies (7 atoms, 121 k-points, bands at 57 k-points, cell with vacuum): 18 s on 16 vCPUs (AMD EPYC).", "Together these used 17 vCPU-minutes."]}}